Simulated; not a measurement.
{"formula": "LaPd2SbP", "space_group": "P4/nmm", "property": "surface energy and work function", "of": {"face": "(0 0 1)", "terminations": ["half a plane of Sb, with La at 1.32 Å beneath it as cut", "half a plane of Sb, with 2 Pd at 1.41 Å beneath it as cut"]}, "method": {"name": "r²SCAN on a slab", "program": "dft", "known_error": "In our r²SCAN tests, work functions were 0.2 eV too low on average and up to 0.7 (37 faces of 16 crystals), and five elements' mean surface energies within 21% of measurement; compounds' are untested."}, "notes": ["The surface stress is rough: in our test on one face of a metal, it went from 0.8 to 1.9 N/m with the mesh and the thickness.", "The cut leaves half of one plane on each side, and a face that ends in a whole plane can have very different values.", "The slab's two sides differ, so its energy and stress are their means, and any pair of numbers is in the order of the terminations.", "The slab is bare and stoichiometric. A learned potential (PET-OMat) chose its cut and starting positions, from which r²SCAN relaxed it, with its middle held. A reconstruction may have been missed, and no other thickness was tried.", "The values leave out spin–orbit coupling."], "values": {"mean_surface_energy_J_per_m2": 1.22, "work_function_eV": [4.41, 4.42], "mean_tensile_surface_stress_averaged_over_directions_N_per_m": 0.6, "outer_atoms_move_out_from_slab_middle_A": [{"Sb": -0.05}, {"Sb": -0.08}]}, "structure": {"origin_choice": 2, "cell": {"a": 4.516, "c": 10.067}, "sites": [["La", "2c", 0.25, 0.25, 0.2718], ["Pd", "2a", 0.75, 0.25, 0], ["Pd", "2c", 0.25, 0.25, 0.5942], ["Sb", "2c", 0.25, 0.25, 0.8596], ["P", "2b", 0.75, 0.25, 0.5]], "relaxed_in": "r²SCAN", "starting_structure": "a calculated one from the Open Quantum Materials Database", "slab": {"atoms": 40, "thickness_A": 20.1, "surface_cell": {"a": 6.39, "b": 6.39, "gamma": 90.0}}}, "ground_state": {"method": "r²SCAN", "program": "dft", "energy_above_hull_meV_per_atom": 5, "magnetic_order": "none"}, "notes_on_the_results": {"notes": ["The cut breaks 19.6 La–Pd (3.55 Å), 12.3 Pd–Sb (2.66 to 2.67 Å) and 9.8 La–Sb (3.46 Å) bonds per nm², for the two new faces together.", "Another cut of this face gives 1.2 J/m², as the mean of its two sides.", "Another cut of this face gives 1.32 J/m², as the mean of its two sides.", "Another cut of this face gives 1.22 J/m²."]}, "run_times": {"this_property": ["The learned potential PET-OMat, first guess at the structure, which DFT may not use (10 atoms): 12 s on 4 vCPUs (Intel Xeon).", "The learned potential PET-OMat, screening and relaxations of candidate slabs, 4 runs (at most 112 atoms): from 48 s (1 face) to 6.8 min (13 faces) on 16 vCPUs (AMD EPYC), summing to 9.6 min.", "r²SCAN relaxation in a fixed cell, 6 runs (cell with vacuum): from 73 s (30 atoms, 32 k-points, 6 steps) to 2.8 min (40 atoms, 32 k-points, 5 steps) on 16 vCPUs (Intel Xeon), summing to 12 min.", "r²SCAN single point, 10 runs: from 13 s (20 atoms, 567 k-points) to 1.7 min (40 atoms, 81 k-points, cell with vacuum) on 16 vCPUs, summing to 8.3 min.", "Together these used 7.9 vCPU-hours.", "These runs were for 6 cuts of its faces together."]}}